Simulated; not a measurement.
{"formula": "Cs2PrErSe4", "space_group": "P2/m", "property": "relaxed structure and formation energy", "method": {"name": "r²SCAN+rVV10", "program": "our DFT code"}, "notes": ["A learned potential took the relaxation's first steps, and DFT finished it. No distortion of lower symmetry was looked for, except any that an order of spins or orbitals brings, so the crystal may be unstable against one.", "The hull is built from a list of measured and predicted phases of these elements, in the same method. Most of those were relaxed by a learned potential and then loosely by DFT, which in a few left the potential's cell as it was.", "A label such as Cs1 counts that element's sites, in the structure's order.", "The formation energy is relative to bcc Cs, double hcp Pr, hcp Er (taken without spin, though weak 5d moments would lower that metal by about 20 meV per atom in r²SCAN with 4f frozen) and trigonal Se.", "Our list of phases has no other structure of this formula, so none was compared.", "Pr and Er are calculated as trivalent, with their 4f electrons held in the core, so those moments and levels are left out. Their PAW files are pslibrary's, regenerated with an added f projector that was set by agreement with VASP.", "Holding 4f in the core leaves false steps in formation energy from one lanthanide to the next. The energy above the hull mostly cancels these steps. A frozen 4f shell overstates the lanthanides' contraction. In our r²SCAN tests against measured cells, insulators' volumes were typically 2% too large with Pr or Nd and 1 to 2% too small with Dy to Tm, against 0.5% too large with Y, La or Lu.", "The gap in r²SCAN+rVV10 is usually too narrow, but the 4f levels that are left out, above all Pr's and Tb's, can really lie inside a wide gap, and make the real one narrower still."], "values": {"formation_energy_eV_per_atom": -2.018, "energy_above_hull_meV_per_atom": 10, "band_gap_eV": 2.05, "gap_is_direct": true, "least_direct_gap_eV": 2.05, "density_g_per_cm3": 5.6, "volume_Å3_per_atom": 33.0, "magnetic_order_without_4f_moments": "none", "dimensions_of_bonding": 3, "is_polar": false, "nearest_neighbours_Å": {"Er–Se": 2.87, "Pr–Se": 2.98, "Cs–Se": 3.53}, "neighbours": {"Cs1": "6 Se at 3.62 Å", "Cs2": "6 Se (2 at 3.53 and 4 at 3.54 Å)", "Pr": "6 Se (4 at 2.98 and 2 at 2.99 Å) [PrSe₆ octahedron, angles 84 to 96°]", "Er": "6 Se (2 at 2.87 and 4 at 2.89 Å) [ErSe₆ octahedron, angles 84 to 96°]", "Se1": "1 Er at 2.87 Å, 2 Pr at 2.98 Å and 3 Cs (2 at 3.54 and 1 at 3.62 Å)", "Se2": "2 Er at 2.89 Å, 1 Pr at 2.99 Å and 3 Cs (1 at 3.53 and 2 at 3.62 Å)"}, "lowest_mixture_of_other_formulas": [{"formula": "CsErSe2", "space_group": "R-3m", "share_of_atoms": 0.5, "formation_energy_eV_per_atom": -2.033, "structure_is_by_analogy": true}, {"formula": "CsPrSe2", "space_group": "P6_3/mmc", "share_of_atoms": 0.5, "formation_energy_eV_per_atom": -2.025, "structure_is_by_analogy": true}], "energy_above_that_mixture_meV_per_atom": 10}, "structure": {"cell": {"a": 7.411, "b": 4.276, "c": 8.686, "beta": 106.47}, "sites": [["Cs", "1a", 0, 0, 0], ["Cs", "1e", 0.5, 0.5, 0], ["Pr", "1f", 0, 0.5, 0.5], ["Er", "1g", 0.5, 0, 0.5], ["Se", "2m", 0.2421, 0, 0.6915], ["Se", "2n", 0.2822, 0.5, 0.3132]], "relaxed_in": "r²SCAN+rVV10", "before_relaxation": {"source": "a calculated one from the Alexandria database", "space_group": "P2/m", "cell": {"a": 7.514, "b": 4.336, "c": 8.759, "beta": 106.58}, "sites": [["Cs", "1a", 0, 0, 0], ["Cs", "1e", 0.5, 0.5, 0], ["Pr", "1f", 0, 0.5, 0.5], ["Er", "1g", 0.5, 0, 0.5], ["Se", "2m", 0.2406, 0, 0.6898], ["Se", "2n", 0.2817, 0.5, 0.3145]]}}, "notes_on_the_results": {"notes": ["Through its 6 Se, Pr shares edges with 2 Pr and 4 Er. Through its 6 Se, Er shares edges with 4 Pr and 2 Er. That count leaves out Cs.", "No moments survive from a start with parallel spins.", "The band gap is direct, at Γ."], "on_the_method": {"known_error": "On compounds with a large volume per atom in our tests, it missed measured formation enthalpies by 0.06 eV per atom and volumes by 1.7% on average. Its competing phases and elements may have used any of our builds. Put on one zero, their energies agreed within 0.13 meV per atom in nine of ten, but about one magnetic run in fifty ended in another state."}}, "run_times": {"relaxation_and_ground_state": ["The learned potential PET-OMat, first guess at the structure, which DFT may not use (8 atoms): 7 s on 4 vCPUs (AMD EPYC).", "Our DFT code, r²SCAN+rVV10 single point, 2 runs (8 atoms): 14 s (36 k-points, spin-polarised) and 34 s (150 k-points) on 4 vCPUs (Intel Xeon).", "Our DFT code, r²SCAN+rVV10 relaxation (8 atoms, 36 k-points, 4 steps): 25 s on 4 vCPUs (Intel Xeon).", "Our DFT code, r²SCAN+rVV10 single point with band energies (8 atoms, 36 k-points, bands at 96 k-points): 13 s on 16 vCPUs (Intel Xeon).", "Our DFT code, r²SCAN+rVV10 single point with band energies (8 atoms, 36 k-points, bands at 21 k-points): 27 s on 4 vCPUs (Intel Xeon).", "Together these used 11 vCPU-minutes."]}}